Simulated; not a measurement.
{"formula": "NaEuP4O12", "space_group": "P2_1/c", "property": "magnetic ordering temperature, exchange couplings and magnons", "method": {"name": "r²SCAN+U (U = 5.4 eV on Eu) linear response, with a classical Monte Carlo", "program": "The DFT code and UppASD 6.0.2", "known_error": "Our tests had too few crystals with such spins to give its error."}, "notes": ["These values belong to the calculated collinear order, which may well not be the real one, and another order would have others.", "The spins are turned slightly, with all the electrons free to relax, and the energy is mapped on E = −Σ J e·e over pairs of unit vectors, so a positive J favours parallel spins.", "The response is on a k-mesh of 24 points, with 732 empty bands and a smearing of 0.05 eV.", "The remaining notes are on the crystal's structure and ground state.", "r²SCAN puts Eu's filled 4f levels too high, which narrows the gap of a compound of divalent Eu or closes it, and its volume can be 5% too small. It also binds trivalent Eu too weakly, by about 0.6 eV for each Eu atom beyond its usual error, in our test against measurement.", "Beside the open 4f shell of trivalent Ce, Eu or Yb, the gap in r²SCAN usually opens at the 4f levels, and was 4 to 8 times too narrow in our tests on five oxides.", "r²SCAN can choose the wrong magnetic order, or give one to a crystal that really has none."], "caution": "Some of these results are doubtful; see the notes after them.", "structure": {"cell": {"a": 7.198, "b": 13.083, "c": 12.135, "beta": 125.73}, "sites": [["Na", "4e", 0.0628, 0.2216, 0.0633], ["Eu", "4e", 0.463, 0.2185, 0.9767], ["P", "4e", 0.0077, 0.6016, 0.2569], ["P", "4e", 0.1129, 0.6148, 0.7365], ["P", "4e", 0.3447, 0.6285, 0.1962], ["P", "4e", 0.4312, 0.09, 0.6993], ["O", "4e", 0.0728, 0.5131, 0.7907], ["O", "4e", 0.0974, 0.6258, 0.167], ["O", "4e", 0.095, 0.1468, 0.8976], ["O", "4e", 0.1928, 0.6082, 0.4056], ["O", "4e", 0.2002, 0.1659, 0.2946], ["O", "4e", 0.2152, 0.6893, 0.85], ["O", "4e", 0.2962, 0.5801, 0.7095], ["O", "4e", 0.3271, 0.7118, 0.1066], ["O", "4e", 0.3455, 0.162, 0.5837], ["O", "4e", 0.3521, 0.5221, 0.134], ["O", "4e", 0.3633, 0.1094, 0.7922], ["O", "4e", 0.4732, 0.1323, 0.1553]], "relaxed_in": "r²SCAN", "starting_structure": "a calculated one from the Materials Project"}, "values": {"curie_temperature_K": null}, "ground_state": {"method": "r²SCAN", "program": "dft", "energy_above_hull_meV_per_atom": 0, "magnetic_order": "ferromagnetic", "kind_of_order_is_decided_in_this_method": false}, "notes_on_the_results": {"notes": ["In this calculation it is an insulator. Its spins are Eu 6.00 μB, with what they induce around them.", "No coupling reaches 0.01 meV, so its spins are as good as free, and there are no values.", "In our tests this response put near neighbours' couplings up to about 4 meV too far in favour of the order that it started from. With couplings as weak as these, that can decide whether the order is stable, and raise its temperature and its magnons' energies and speeds.", "The remaining notes are on the crystal's structure and ground state.", "Its Eu has a moment of about 6 μB, which marks it as trivalent, or nearly so. The real trivalent ion has no moment in its ground state, since its orbital moment, which is left out here, cancels its spin. r²SCAN also puts its one empty majority-spin 4f level at or just above the Fermi level, which closes any real gap or makes it far too narrow.", "The magnetic order is undecided, since the lowest states are too close to rank with confidence."]}, "run_times": {"this_property": ["r²SCAN+U single point (72 atoms, 16 k-points, spin-polarised, light settings): 41 s on 16 vCPUs (Intel Xeon).", "r²SCAN+U single point with exchange couplings (72 atoms, 24 k-points, spin-polarised): 16 min on 32 vCPUs (Intel Xeon).", "Together these used 8.8 vCPU-hours."]}}